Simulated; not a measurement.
{"formula": "PbH2F6", "space_group": "C2/c", "property": "spin–orbit splittings at the band edges", "method": {"name": "r²SCAN with spin–orbit coupling", "program": "dft", "known_error": "In our tests on 11 semiconductors with no atom heavier than tellurium, r²SCAN's split-off energies were typically 5% under the measured ones (in Carrier and Wei, arXiv:cond-mat/0403409), while its gaps are usually too narrow, and its spin splittings have had only one test against measurement (Sakano et al., arXiv:1205.3005)."}, "notes": ["The bands, and so the gap, were made self-consistent with spin–orbit coupling, with no atom moved.", "The crystal has an inversion, which with time reversal keeps every level twofold, so no band's spins are split.", "The remaining notes are on the crystal's structure and ground state.", "The gap of a halide in r²SCAN+rVV10 is typically 25 to 35% too narrow, by our tests."], "structure": {"cell": {"a": 10.479, "b": 8.131, "c": 4.797, "beta": 106.61}, "sites": [["Pb", "4e", 0, 0.1645, 0.25], ["H", "8f", 0.1283, 0.3363, 0.8005], ["F", "8f", 0.1093, 0.058, 0.6503], ["F", "8f", 0.1075, 0.3743, 0.6001], ["F", "8f", 0.1439, 0.2719, 0.1034]], "relaxed_in": "r²SCAN+rVV10", "starting_structure": "a calculated one from the Alexandria database"}, "values": {"r²SCAN_gap_without_the_coupling_eV": 2.97, "r²SCAN_gap_with_the_coupling_eV": 2.99, "valence_top_at": "Γ", "conduction_bottom_at": "Γ", "valence_spin_splitting_meV": 0, "valence_spin_splitting_coefficient_α_eV_Å": 0, "conduction_spin_splitting_meV": 0, "conduction_spin_splitting_coefficient_α_eV_Å": 0}, "ground_state": {"method": "r²SCAN+rVV10", "program": "dft", "energy_above_hull_meV_per_atom": 42, "magnetic_order": "none"}, "notes_on_the_results": {"notes": ["Without the coupling, neither edge is a threefold level that lies clear of the other bands, so no split-off energy is given."]}, "run_times": {"this_property": ["r²SCAN single point (18 atoms, 60 k-points): 12 s on 4 vCPUs (Intel Xeon).", "r²SCAN single point (18 atoms, 200 k-points): 8 s on 16 vCPUs (Intel Xeon).", "r²SCAN single point with band energies (18 atoms, 60 k-points, bands at 105 k-points): 8 s on 16 vCPUs (Intel Xeon).", "r²SCAN single point with band energies (18 atoms, 60 k-points, bands at 22 k-points): 11 s on 4 vCPUs (Intel Xeon).", "r²SCAN+SOC single point with band energies (18 atoms, 60 k-points, with a search for the band edges over many further k-points): 15 s on 16 vCPUs (Intel Xeon).", "Together these used 9.8 vCPU-minutes."]}}